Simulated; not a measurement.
{"material": "amorphous SiO₂/largely crystalline HfO₂ with an oxide layer of 75% W and 25% Na", "family": "dipole layers between amorphous silica and largely crystalline hafnia", "design": {"dopant": "W", "codopant": "Na", "share": 25}, "added_cations_1e14_per_cm2": {"Na": 1.81, "W": 5.44}, "method": "Learned potentials made this structure. NEP89 quenched the two films, and PET-MAD relaxed them, and then, with every mass set to 25 u, melted the middle of the stack at 5000 K, held it at 3200 K for 4.5 ps, cooled it to 1400 K in 9 ps and then to 100 K, and relaxed it. r²SCAN at 500 eV (PAW, Γ point, dipole correction) then relaxed it for up to 12 steps, towards 0.12 eV/Å. Atoms tagged 0 stayed where the potentials put them, and those tagged 2 moved as one body. The undoped stacks' and crystalline oxides' values were calculated beforehand in the DFT code, with the same PAW files. A threshold shift is the vacuum step of a blank, which is the same stack with a layer of HfO₂, less this stack's.", "check_against_measurements": "This method missed its check: for six elements, differences between mean shifts were 0.32 V off, where 0.25 was allowed and predicting no change gives 0.44. That supports a large change's direction, and not its size. The other quantities are unchecked. No measured shift was compared for Na. No measured shift was compared for W.", "limits": "There is no silicon channel, gate metal or fixed charge, and the layer was put at the interface by hand. The potentials have no explicit long-range electrostatics. PET-MAD's energies favour large dipoles more than r²SCAN's do, so it probably exaggerates differences between layers. The slab's free faces can set its gap. The melt's height is fixed by an assumed volume for each oxide, which the added thickness mostly repeats.", "note": "This is one small glass. Its step scatters from glass to glass by 0.6 to 1.2 V, depending on the layer, so only the mean of many is a prediction. A state's shares are as the DFT code divides it among the atoms, and another division would give other shares.", "zero_of_the_shifts": "The blank only adds HfO₂ to HfO₂, which should shift nothing, yet its vacuum step lies 0.26 ± 0.05 V from that of the stack with no layer, for an unknown cause. So the zero of these shifts is unsure by about that much, and those from the blank were mostly more negative than the measured ones.", "threshold_shift_of_all_cells_V": {"mean": -0.614, "standard_error": 0.08, "cells": 126, "mean_from_the_stack_with_no_layer": -0.355}, "r2SCAN": {"vacuum_step_hafnia_less_silica_eV": -0.875, "slab_gap_eV": 3.76, "highest_filled_state_shares": {"Si": 0.0, "O": 0.95, "Hf": 0.05, "Na": 0.0, "W": 0.0}, "lowest_empty_state_shares": {"Si": 0.0, "O": 0.38, "Hf": 0.04, "Na": 0.0, "W": 0.58}, "threshold_shift_V": -0.598, "largest_force_left_eV_per_angstrom": 0.112, "dopants": {"Na": {"effective_coordination_number": 3.42, "oxygen_bond_angstrom": 2.362, "share_of_its_oxygens_on_Si": 0.0, "share_of_its_oxygens_on_Hf": 0.29}, "W": {"effective_coordination_number": 3.96, "oxygen_bond_angstrom": 1.789, "share_of_its_oxygens_on_Si": 0.16, "share_of_its_oxygens_on_Hf": 0.4}}, "Si_O_Si_bridges": 46, "oxygens_on_one_Si": 4, "O_O_bonds": 0}, "structure_from_the_learned_potentials": {"cell_angstrom": [10.5, 10.5, 30.0], "elements": "Si Si O O O O O Si O O Si O O O Si O O O Si O O Si Si O O O O Si O O O O Si O Si O Si O Si O O O O O Si O Si Si Si O O Si Si O O O O O O Si O O O O O Si O Si Si O Si O O O O Hf O Hf Hf Hf O O O O O O Hf Hf Hf O O O Hf Hf Hf O O O O O Hf O O O O Hf Hf O O Hf O Hf O O O Hf Hf O O O Hf Hf O O Hf O Hf Hf O Hf O Hf O O O O O O O O O O O O O O O Na O O O O W Na O O O O W O O O O O O W W W W O O", "tags": "000111010100000011001001000110110001111011011111100000000101101100010110222122122112112112122112112122221111222212121212121111222122111111112222111111111111111111111111111", "positions_angstrom": [[7.484, 8.54, 6.124], [7.099, 0.85, 6.113], [1.597, 6.34, 5.782], [5.343, 0.421, 11.781], [5.31, 4.217, 12.141], [6.726, 2.45, 10.847], [4.735, 9.194, 8.791], [1.803, 9.021, 11.531], [6.748, 2.186, 5.246], [0.254, 9.548, 11.383], [2.865, 2.581, 6.249], [6.34, 3.605, 7.357], [8.898, 7.745, 6.171], [1.711, 3.65, 5.812], [1.023, 4.974, 6.423], [5.766, 0.5, 7.012], [2.89, 5.066, 12.4], [8.333, 5.233, 11.824], [5.43, 6.338, 5.888], [4.28, 2.982, 5.609], [3.466, 3.072, 17.189], [6.027, 9.98, 8.263], [9.657, 0.68, 7.943], [8.187, 0.194, 11.44], [5.428, 6.012, 7.503], [2.886, 7.628, 7.739], [1.308, 4.886, 8.025], [3.883, 3.803, 12.827], [1.445, 6.177, 10.32], [9.919, 5.189, 6.232], [6.638, 0.28, 9.483], [0.313, 5.293, 12.506], [6.574, 5.019, 8.14], [10.076, 2.051, 8.737], [5.82, 3.424, 5.816], [1.639, 3.054, 10.019], [6.729, 0.828, 10.994], [3.464, 2.29, 12.384], [1.642, 6.012, 11.933], [6.456, 7.503, 5.458], [3.4, 1.094, 10.094], [9.952, 4.637, 9.571], [7.07, 8.876, 7.672], [1.876, 7.585, 12.372], [5.734, 3.721, 10.657], [6.488, 4.83, 9.737], [9.571, 4.26, 12.336], [3.757, 0.842, 11.675], [9.273, 9.695, 10.703], [3.097, 2.569, 7.849], [2.08, 8.963, 5.653], [1.762, 10.338, 6.483], [2.645, 7.499, 6.134], [8.332, 1.097, 7.133], [2.472, 10.2, 7.927], [7.482, 9.965, 5.312], [10.321, 6.966, 8.182], [2.457, 8.712, 10.085], [4.007, 6.961, 5.445], [0.511, 5.776, 9.086], [2.749, 10.175, 12.194], [2.395, 1.121, 5.728], [9.466, 10.08, 9.132], [4.319, 3.484, 9.895], [0.201, 0.15, 6.812], [9.241, 6.435, 7.061], [7.943, 5.784, 7.752], [0.017, 3.116, 9.87], [3.154, 8.936, 8.661], [8.589, 8.188, 10.812], [3.077, 2.55, 9.443], [5.884, 4.93, 5.16], [5.52, 4.242, 22.823], [5.522, 7.743, 22.817], [8.047, 0.749, 23.018], [0.071, 7.739, 20.7], [8.044, 7.747, 23.015], [4.263, 0.742, 24.401], [5.406, 0.698, 20.601], [9.513, 4.245, 24.413], [2.793, 7.739, 23.008], [4.162, 9.453, 20.869], [3.735, 1.084, 19.563], [0.273, 0.755, 22.819], [1.463, 2.445, 21.063], [1.396, 5.988, 21.22], [4.265, 4.24, 24.406], [7.932, 9.448, 19.554], [2.712, 9.484, 19.455], [5.553, 2.494, 24.781], [1.298, 4.361, 19.152], [0.269, 4.242, 22.83], [9.513, 7.746, 24.402], [7.942, 6.144, 19.47], [0.037, 4.132, 20.705], [3.114, 2.488, 24.835], [1.416, 9.517, 21.142], [5.565, 8.441, 16.639], [0.305, 9.497, 24.764], [5.062, 0.706, 15.828], [1.682, 9.493, 23.296], [0.271, 7.741, 22.819], [2.797, 0.745, 23.01], [3.114, 9.49, 24.822], [9.421, 5.877, 20.818], [10.482, 0.793, 20.727], [5.378, 4.372, 20.681], [6.114, 5.119, 18.907], [8.364, 6.0, 24.834], [9.517, 0.746, 24.404], [5.524, 0.752, 22.822], [1.677, 2.492, 23.309], [9.141, 7.785, 19.166], [5.553, 9.493, 24.768], [1.253, 0.604, 19.069], [6.929, 5.995, 23.306], [2.408, 2.54, 18.944], [8.045, 4.246, 23.027], [7.753, 3.46, 15.994], [3.115, 5.995, 24.832], [5.275, 7.763, 20.742], [6.932, 9.497, 23.305], [9.071, 3.651, 13.727], [9.926, 1.052, 13.831], [5.35, 6.657, 17.599], [6.203, 2.538, 21.045], [4.262, 7.74, 24.396], [1.677, 5.99, 23.309], [8.366, 9.496, 24.833], [2.686, 5.932, 19.59], [0.304, 5.997, 24.78], [6.929, 2.496, 23.311], [4.065, 7.662, 19.038], [0.604, 10.045, 16.505], [6.688, 9.462, 21.197], [8.423, 7.477, 13.613], [6.749, 6.034, 21.183], [3.623, 9.017, 14.656], [1.538, 7.717, 19.303], [7.226, 1.393, 13.892], [8.365, 2.495, 24.84], [5.553, 5.994, 24.773], [0.305, 2.492, 24.783], [2.794, 4.241, 23.024], [6.54, 0.339, 19.028], [4.048, 3.734, 14.419], [8.996, 4.577, 18.499], [6.481, 1.771, 17.185], [3.529, 5.643, 17.721], [9.433, 2.491, 20.64], [7.481, 6.325, 17.093], [3.682, 3.876, 19.845], [4.319, 9.66, 16.114], [4.406, 7.142, 13.694], [2.03, 5.095, 15.556], [4.979, 5.753, 15.789], [9.296, 0.333, 18.826], [8.924, 1.267, 16.343], [7.858, 7.016, 12.08], [6.137, 7.18, 12.147], [3.122, 9.771, 17.471], [0.894, 2.321, 17.329], [6.623, 7.784, 19.171], [4.15, 6.071, 21.017], [9.885, 2.978, 11.368], [10.414, 0.82, 17.387], [8.69, 1.988, 14.546], [8.538, 4.888, 16.751], [3.543, 4.528, 16.077], [9.882, 5.366, 15.831], [9.37, 9.537, 21.006]]}, "structure_after_r2SCAN": {"cell_angstrom": [10.5, 10.5, 30.0], "elements": "Si Si O O O O O Si O O Si O O O Si O O O Si O O Si Si O O O O Si O O O O Si O Si O Si O Si O O O O O Si O Si Si Si O O Si Si O O O O O O Si O O O O O Si O Si Si O Si O O O O Hf O Hf Hf Hf O O O O O O Hf Hf Hf O O O Hf Hf Hf O O O O O Hf O O O O Hf Hf O O Hf O Hf O O O Hf Hf O O O Hf Hf O O Hf O Hf Hf O Hf O Hf O O O O O O O O O O O O O O O Na O O O O W Na O O O O W O O O O O O W W W W O O", "tags": "000111010100000011001001000110110001111011011111100000000101101100010110222122122112112112122112112122221111222212121212121111222122111111112222111111111111111111111111111", "positions_angstrom": [[7.484, 8.54, 6.124], [7.099, 0.85, 6.113], [1.597, 6.34, 5.782], [5.358, 0.446, 11.797], [5.324, 4.255, 12.151], [6.688, 2.477, 10.807], [4.735, 9.194, 8.791], [1.81, 9.071, 11.53], [6.748, 2.186, 5.246], [0.263, 9.6, 11.382], [2.865, 2.581, 6.249], [6.34, 3.605, 7.357], [8.898, 7.745, 6.171], [1.711, 3.65, 5.812], [1.023, 4.974, 6.423], [5.766, 0.5, 7.012], [2.895, 5.094, 12.377], [8.328, 5.289, 11.818], [5.43, 6.338, 5.888], [4.28, 2.982, 5.609], [3.42, 3.319, 17.236], [6.027, 9.98, 8.263], [9.657, 0.68, 7.943], [8.197, 0.259, 11.429], [5.428, 6.012, 7.503], [2.886, 7.628, 7.739], [1.308, 4.886, 8.025], [3.905, 3.871, 12.869], [1.459, 6.198, 10.303], [9.919, 5.189, 6.232], [6.636, 0.275, 9.486], [0.319, 5.37, 12.478], [6.574, 5.019, 8.14], [10.076, 2.051, 8.737], [5.82, 3.424, 5.816], [1.627, 3.061, 10.02], [6.725, 0.862, 10.984], [3.507, 2.335, 12.445], [1.666, 6.057, 11.917], [6.456, 7.503, 5.458], [3.434, 1.155, 10.121], [9.95, 4.646, 9.558], [7.07, 8.876, 7.672], [1.893, 7.631, 12.36], [5.712, 3.764, 10.658], [6.482, 4.858, 9.736], [9.58, 4.334, 12.332], [3.777, 0.897, 11.704], [9.276, 9.736, 10.714], [3.097, 2.569, 7.849], [2.08, 8.963, 5.653], [1.762, 10.338, 6.483], [2.645, 7.499, 6.134], [8.332, 1.097, 7.133], [2.472, 10.2, 7.927], [7.482, 9.965, 5.312], [10.321, 6.966, 8.182], [2.455, 8.743, 10.085], [4.007, 6.961, 5.445], [0.515, 5.78, 9.085], [2.757, 10.224, 12.187], [2.395, 1.121, 5.728], [9.464, 10.084, 9.133], [4.288, 3.561, 9.898], [0.201, 0.15, 6.812], [9.241, 6.435, 7.061], [7.943, 5.784, 7.752], [0.006, 3.127, 9.875], [3.154, 8.936, 8.661], [8.585, 8.238, 10.856], [3.075, 2.59, 9.448], [5.884, 4.93, 5.16], [5.464, 4.505, 22.887], [5.467, 8.006, 22.881], [7.992, 1.012, 23.082], [0.036, 7.997, 20.763], [7.989, 8.01, 23.078], [4.208, 1.005, 24.465], [5.364, 0.955, 20.669], [9.458, 4.508, 24.476], [2.738, 8.002, 23.072], [4.125, 9.705, 20.917], [3.69, 1.357, 19.655], [0.217, 1.018, 22.883], [1.414, 2.709, 21.123], [1.361, 6.249, 21.271], [4.209, 4.504, 24.47], [7.889, 9.696, 19.622], [2.675, 9.742, 19.521], [5.498, 2.758, 24.844], [1.261, 4.616, 19.21], [0.214, 4.506, 22.894], [9.458, 8.009, 24.465], [7.915, 6.389, 19.528], [0.004, 4.386, 20.768], [3.058, 2.751, 24.899], [1.374, 9.784, 21.203], [5.524, 8.688, 16.711], [0.25, 9.76, 24.828], [5.126, 0.964, 15.939], [1.626, 9.756, 23.36], [0.216, 8.004, 22.883], [2.742, 1.009, 23.074], [3.059, 9.754, 24.886], [9.382, 6.122, 20.881], [10.44, 1.053, 20.794], [5.335, 4.629, 20.743], [6.075, 5.37, 18.965], [8.308, 6.264, 24.898], [9.461, 1.01, 24.468], [5.469, 1.016, 22.885], [1.622, 2.756, 23.373], [9.11, 8.031, 19.242], [5.497, 9.757, 24.832], [1.211, 0.859, 19.125], [6.874, 6.258, 23.37], [2.374, 2.804, 19.0], [7.989, 4.509, 23.09], [7.769, 3.705, 16.014], [3.059, 6.258, 24.896], [5.238, 8.014, 20.798], [6.876, 9.76, 23.368], [9.138, 3.79, 13.767], [9.924, 1.19, 13.902], [5.317, 6.892, 17.649], [6.154, 2.797, 21.112], [4.207, 8.003, 24.46], [1.622, 6.253, 23.372], [8.311, 9.759, 24.896], [2.656, 6.184, 19.64], [0.248, 6.26, 24.844], [6.874, 2.76, 23.375], [4.027, 7.897, 19.095], [0.593, 10.27, 16.57], [6.643, 9.711, 21.26], [8.402, 7.517, 13.639], [6.711, 6.291, 21.238], [3.634, 9.326, 14.716], [1.5, 7.984, 19.368], [7.237, 1.572, 13.911], [8.31, 2.758, 24.904], [5.498, 6.257, 24.837], [0.25, 2.755, 24.847], [2.738, 4.505, 23.087], [6.501, 0.584, 19.101], [4.048, 3.9, 14.466], [8.962, 4.833, 18.545], [6.59, 1.989, 17.276], [3.495, 5.878, 17.749], [9.394, 2.746, 20.68], [7.434, 6.569, 17.113], [3.643, 4.14, 19.898], [4.32, 9.944, 16.194], [4.42, 7.385, 13.808], [2.029, 5.321, 15.544], [4.955, 5.988, 15.823], [9.265, 0.554, 18.865], [8.888, 1.47, 16.4], [7.832, 7.064, 12.108], [6.114, 7.245, 12.171], [3.117, 10.063, 17.546], [0.86, 2.556, 17.374], [6.591, 8.026, 19.22], [4.11, 6.325, 21.078], [9.878, 3.03, 11.382], [10.398, 1.046, 17.448], [8.694, 2.148, 14.595], [8.517, 5.143, 16.789], [3.526, 4.756, 16.107], [9.864, 5.656, 15.899], [9.324, 9.802, 21.073]]}, "run_times": ["melt and quench of 2 cells with the learned potential PET-MAD, 64 runs (171 atoms): 2,325 to 6,696 s each on 4 vCPUs (AMD EPYC, Intel Xeon).", "r²SCAN relaxation, 127 runs (171 atoms): 141 to 1,203 s each on 16 vCPUs (AMD EPYC, Intel Xeon).", "HSE06 single point, 4 runs (171 atoms): 728 to 1,085 s each on 16 vCPUs (AMD EPYC, Intel Xeon)."]}